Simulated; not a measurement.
{"formula": "Na2WS4", "space_group": "I-42m", "property": "electric field gradients and quadrupole couplings", "method": {"name": "r²SCAN+rVV10", "program": "dft", "known_error": "In our tests on 74 crystals, 83 quadrupole couplings of various elements lay typically 10% from the measured ones, and within 25% four times in five, though small ones can be far off."}, "notes": ["The gradients are for atoms at rest. Vzz is the tensor's principal value of largest size. A coupling is the size of eQVzz/h, for the isotope's tabulated quadrupole moment Q (Stone, IAEA, INDC(NDS)-0833, 2021).", "Spin–orbit coupling is left out, which can move the gradients at and beside W. In our tests it moved some heavy elements' by next to nothing, and Bi's in Bi₂Se₃ by over half.", "We haven't compared a gradient at W with measurement, so the known error doesn't cover it.", "The remaining notes are on the crystal's structure and ground state.", "The gap in r²SCAN+rVV10 is typically 20 to 30% too narrow, by our tests."], "caution": "Some of these results are doubtful; see the notes after them.", "structure": {"cell": {"a": 6.972, "c": 7.337}, "sites": [["Na", "4c", 0, 0.5, 0], ["W", "2a", 0, 0, 0], ["S", "8i", 0.1818, 0.1818, 0.1737]], "relaxed_in": "r²SCAN+rVV10", "starting_structure": "a calculated one from the Alexandria database"}, "values": {"sites": {"Na": {"Vzz_1e21_V_per_m2": -0.9, "asymmetry": 0.36, "Vzz_axis": "at right angles to c", "isotope": "23Na", "quadrupole_coupling_size_MHz": 2.25, "highest_NQR_line_MHz": 1.15}, "W": {"Vzz_1e21_V_per_m2": -4.98, "asymmetry": 0.0}, "S": {"Vzz_1e21_V_per_m2": -1.22, "asymmetry": 0.9, "isotope": "33S", "quadrupole_coupling_size_MHz": 2.05, "highest_NQR_line_MHz": 1.16}}}, "ground_state": {"method": "r²SCAN+rVV10", "program": "dft", "energy_above_hull_meV_per_atom": 37, "magnetic_order": "none"}, "notes_on_the_results": {"notes": ["Where the asymmetry is near 1, Vzz's sign and axis say little.", "The remaining notes are on the crystal's structure and ground state.", "The crystal's strongest bonds, judged by their lengths, formed layers before its relaxation, and now form a three-dimensional network.", "Another structure of this formula, one from our own calculations in space group P-42_1c, lies 20 meV per atom below the crystal."]}, "run_times": {"this_property": ["r²SCAN+rVV10 single point with electric field gradients (7 atoms, 6×6×6 k-mesh): 9 s on 4 vCPUs (AMD EPYC)."]}}